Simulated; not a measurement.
{"formula": "Na2PbPuSe4", "space_group": "P2/m", "property": "effective masses", "method": {"name": "r²SCAN+rVV10 without spin–orbit coupling or phonons, as the bare bands' conductivity masses, averaged over each edge's carriers at 300 K", "program": "The DFT code and BoltzTraP2 26.3.1", "known_error": "We have no test on magnets or on bands as narrow as its electrons', whose masses depend strongly on the functional, and whose real carriers often hop as small polarons."}, "notes": ["A carrier's mass is the harmonic mean over directions.", "The distance to the next band is the least at one k-point, among the states within 0.1 eV of the edge.", "The moments are held in their order, which a real crystal may have lost at 300 K. Another order, even of nearly the same energy, can halve or double a heavy mass.", "In reality an actinide's 5f bands are much changed by spin–orbit coupling and by correlation, which are left out, so the figures for any edge that is made of them are only a rough guide.", "The remaining notes are on the crystal's structure and ground state.", "A partly filled 5f shell has several states in r²SCAN, and a calculation can end in one that is up to 0.1 eV per atom above the lowest, with another gap and another ranking of the magnetic orders.", "r²SCAN puts the filled 5f levels of plutonium too high and the empty ones too low, so the real gap may be much wider than r²SCAN's.", "r²SCAN+rVV10 can choose the wrong magnetic order, or give one to a crystal that really has none."], "caution": "Some of these results are doubtful; see the notes after them.", "structure": {"cell": {"a": 7.208, "b": 4.233, "c": 7.402, "beta": 109.41}, "sites": [["Na", "1a", 0, 0, 0], ["Na", "1f", 0, 0.5, 0.5], ["Pb", "1e", 0.5, 0.5, 0], ["Pu", "1g", 0.5, 0, 0.5], ["Se", "2m", 0.2613, 0, 0.7309], ["Se", "2n", 0.2664, 0.5, 0.2709]], "relaxed_in": "r²SCAN+rVV10", "starting_structure": "a calculated one from the Alexandria database"}, "values": {"electron_mass_mₑ": 28, "electron_masses_by_direction_mₑ": {"at 8° from [10−1]": 24, "at 6° from [101]": 30, "along b": 32}, "electron_density_of_states_mass_mₑ": 17, "effective_density_of_conduction_states_at_300_K_per_cm3": 1.8e+21, "distance_to_the_next_conduction_band_of_its_spin_eV": 0.02, "hole_mass_mₑ": 1.2, "hole_masses_by_direction_mₑ": {"at 3° from the normal to the ab plane": 0.58, "along b": 1.7, "at 3° from a": 3.9}, "hole_density_of_states_mass_mₑ": 3.0, "effective_density_of_valence_states_at_300_K_per_cm3": 1.3e+20, "distance_to_the_next_valence_band_of_its_spin_eV": 0.02}, "ground_state": {"method": "r²SCAN+rVV10", "program": "dft", "energy_above_hull_meV_per_atom": 14, "magnetic_order": "antiferromagnetic"}, "notes_on_the_results": {"notes": ["The gap of these bands, 0.35 eV, is well under HSE06's, 0.65, so their edges may be other states than the real ones, or have other shapes.", "The magnetic cell is twice as large as the crystal's primitive cell. That folds the bands, so the next band can be the same one, brought from another wavevector.", "The remaining notes are on the crystal's structure and ground state.", "The ground state's moments on plutonium are the spins alone, without the orbital moments that spin–orbit coupling brings. The real moments on plutonium, and their order, may be quite different, or they may vanish."]}, "run_times": {"this_property": ["r²SCAN+rVV10 single point with band energies, 7 runs (16 atoms, 105 k-points, spin-polarised): from 2.9 min (bands at 122 k-points) to 9.0 min (bands at 320 k-points) on 16 vCPUs, summing to 40 min.", "BoltzTraP2, band interpolation and Boltzmann transport (16 atoms, 10 bands, 659 irreducible k-points): 38 s on 4 vCPUs (AMD EPYC).", "Together these used 11 vCPU-hours."]}}